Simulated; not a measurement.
{"property": "adsorption energy", "adsorbate": "Si2H6", "adsorbate_name": "disilane", "adsorbate_formula": "H6Si2", "surface": "bare rutile TiO₂(110)", "series": ["Adsorption of Si2H6 on rutile TiO₂(110), changing how the surface is ended"], "definition": "The energy of the slab with one adsorbate, less those of the relaxed clean slab and the free adsorbate, so that a negative one means binding. It has no zero-point, thermal or spin–orbit term.", "method": "Plane-wave PAW DFT, with a dipole correction and Gaussian smearing of 0.01 eV, extrapolated to none. r²SCAN+rVV10 relaxed the slabs at a cutoff of 570 eV with a shifted 2×2 mesh. rev-vdW-DF2, RPBE-D3, HSE06-D3 and ωB97M-V are self-consistent single points on those structures, at 510 eV (570 for ωB97M-V). D3 is the dftd3 library's, with zero damping for RPBE and Becke–Johnson damping for HSE06. The free adsorbate is in a box, at Γ. The DFT code's cutoffs are the middle of a smooth edge, and its single points have its search for lower electronic states. The slab's runs have no spin, and that with the adsorbate was tested for a magnetic state.", "slab": "The slab was cut from the bulk crystal, with 3 trilayers, of which the lowest is held. Its back has split water, which stands in for the crystal below. Its cell has 78 O, 12 H and 36 Ti, and one adsorbate on one side, which is 0.87 per nm².", "search": "The learned potential PET-MAD with D3 proposed poses from 80 starts and 48 further moves, and a second search proposed other sites for a product. DFT took a few steps in 13 trials, and went on to relax 5. The search was for the whole molecule, and didn't look for its reactions, whose products may lie much lower. Starts were put in contact, so a barrier may lie between the gas and a structure here.", "known_errors": "Against 25 measured energies of small molecules on bare MgO, TiO₂ and ZnO, r²SCAN+rVV10 passed our check. It missed them by 0.12 eV on average (20% of their mean), always binding too strongly, and changes between like cases by 0.08 eV (23%). The other methods' errors in the energies were 9% in rev-vdW-DF2, 17% in RPBE-D3, 24% in HSE06-D3 and 19% in ωB97M-V. None of those adsorbates had Si, so this case counts as unchecked. In 76 adsorptions of molecules on silicon and, less often, its oxide and nitride, mostly weak ones, the mean differences from our values corrected to CCSD(T) were 8% (0.05 eV) for r²SCAN+rVV10, 10% for rev-vdW-DF2, 12% for ωB97M-V, 15% for RPBE-D3 and 17% for HSE06-D3. In 70 random cases, two searches that were at least as thorough as this one differed by over 0.05 eV in five (by up to 1.2 eV, or about 50%), and in a sixth only one of them found a minimum with the molecule whole. So a lower structure is missed in a few per cent or more. In 25 cases, 1.3 to 2 times the area moved the energy by 0.02 eV on average (1%), and 0.19 at most. In 27 cases on nine crystalline faces, a slab half as thick again moved it by 0.01 eV on average (1%) and 0.08 at most, but on rutile TiO₂(110) the thickness moved it by up to 0.3 eV (12%).", "notes": ["Binding on this face swings with the number of layers. On the bare slab, split water is bound about 0.1 eV (8%) more strongly than the mean for six and seven layers, and NH₃ within 2% of it. The slab's highest filled level lies in its lower half, about 0.3 eV inside the upper half's gap."], "doubts": ["Some of these results are doubtful; see the notes after them."], "adsorption_energy_eV": {"r²SCAN+rVV10": -0.67, "rev-vdW-DF2": -0.59, "RPBE-D3": -0.66, "HSE06-D3": -0.87, "ωB97M-V": -0.71}, "agreement": "The 5 functionals agree on the sign. They span 0.28 eV, or 42% of r²SCAN+rVV10's value.", "lower_product_from_another_start": {"about": "So in r²SCAN+rVV10 the whole adsorbate is at best metastable. The barrier to this wasn't calculated and may be high, and other products may lie lower.", "mesh": "This state may have a partly filled band, so it and the clean slab also had single points with a shifted 4×4 mesh. Those move its energy in r²SCAN+rVV10 only by 0.02 eV (1% of the first value), and the first mesh's values are kept.", "binding": "It is split into 2 × SiH3 (bonded to the surface's O). Within the adsorbate 1 Si–Si bond opened.", "energy_from_the_same_zero_eV": {"r²SCAN+rVV10": -2.58, "rev-vdW-DF2": -2.39, "RPBE-D3": -2.14, "HSE06-D3": -2.2, "ωB97M-V": null}, "why_null": {"ωB97M-V": "This state may have a partly filled band, which a hybrid with full exchange at long range doesn't suit."}}, "log10_of_the_desorption_rate_per_s": {"about": "Only an estimate, which takes the binding energy for the barrier. Its prefactor of 1e15 per second is assumed, and could be off by two or three powers of ten. Each 0.1 eV of error in the energy is about another, and r²SCAN+rVV10 mostly binds too strongly, so the true rate is probably higher, and may lie outside the range. A reaction may come first.", "150 °C": {"r²SCAN+rVV10": 7, "range_over_the_functionals": [5, 8]}, "300 °C": {"r²SCAN+rVV10": 9, "range_over_the_functionals": [7, 10]}}, "in_r²SCAN+rVV10": {"geometry": {"about": "A bond here is a distance within 0.4 Å of the sum of two covalent radii, or 0.3 Å with H, and a partial one within about 0.7 Å.", "binding": "Its H is near enough to the surface's Ti for a long or partial bond.", "bonds_to_the_surface": {"adsorbate H (which had bonds to 1 Si) to surface Ti (which had bonds to 5 O)": {"ang": [2.24], "bond_index_ICOBI": [0.07]}}, "height_of_its_lowest_Si_over_the_outermost_O_ang": 2.12, "its_most_changed_bonds_free_and_adsorbed_ang": {"Si–H": [[1.485, 1.496], [1.485, 1.495], [1.485, 1.477], [1.485, 1.478]], "Si–Si": [[2.335, 2.332]]}, "largest_move_in_the_slab_but_for_H_ang": {"O": 0.04}, "shortest_distance_to_its_periodic_images_ang": 6.82}, "parts_of_the_energy_eV": {"straining_the_slab": 0.04, "straining_the_adsorbate": 0.03, "joining_the_two_in_those_shapes": -0.74}, "rVV10's_term_within_the_whole_eV": -0.31, "bader_charges_e": {"warning": "Some basins in these runs were ill defined or lay off the nuclei, so these charges are less sure than usual.", "net_on_the_adsorbate's_atoms": 0.07, "at_its_closest_bonds_before_and_after": {"adsorbate H (which had bonds to 1 Si)": [-0.68, -0.7], "surface Ti (which had bonds to 5 O)": [2.33, 2.32]}}, "dipole_of_the_free_adsorbate_debye": 0.0, "shift_of_the_vacuum_level_on_adsorption_eV": -0.58, "other_relaxed_structures": [{"binding": "1 of its H is bonded to 1 Ti of the surface.", "closest_bonds": ["adsorbate H (which had bonds to 1 Si) to surface Ti (which had bonds to 5 O), 2.20 Å"], "energy_from_the_same_zero_eV": -0.59}], "structure": {"about": "In Å, from the slab's nearest atom, with z along the outward normal.", "cell_ang": [[10.972, 0.0, 0.0], [3.312, 10.46, 0.0], [0.0, 0.0, 31.0]], "adsorbate": ["Si 1.94 1.76 3.53", "H 1.28 3.07 3.68", "H 2.99 1.57 4.57", "H 2.68 1.77 2.23", "Si 0.44 -0.02 3.53", "H -0.62 0.19 4.55", "H 1.10 -1.33 3.73", "H -0.28 -0.06 2.22"], "nearest_atoms_of_the_slab": ["Ti 0.00 0.00 0.00", "Ti 2.39 1.74 0.00", "O -1.92 0.10 0.27", "O 4.32 1.64 0.26", "O -0.47 -1.87 0.26", "O 2.87 3.61 0.27", "O 0.47 4.35 1.40", "O 1.91 -2.61 1.40", "O 1.92 -0.12 0.27", "O 0.48 1.86 0.28", "O 4.29 -0.86 1.41", "O -1.90 2.60 1.41", "Ti -2.38 -1.74 -0.04", "Ti 4.77 3.49 -0.04", "Ti 5.49 0.00 0.34", "Ti -3.10 1.74 0.34"]}}, "orbital_levels_from_the_vacuum_eV": {"about": "A thin slab's edges differ from a thick crystal's, and may be those of either face. An empty level within 1.2 eV of the vacuum is left out.", "r²SCAN+rVV10": {"clean_slab_over_the_whole_zone": {"highest_filled": -7.53, "lowest_empty": -5.3}, "free_adsorbate": {"highest_filled": -7.5}, "clean_slab_on_the_mesh": {"highest_filled": -7.59, "lowest_empty": -5.22}, "with_the_adsorbate_on_the_mesh": {"highest_filled": -7.01, "lowest_empty": -4.63, "shares_of_those_on_the_adsorbate": [0.0, 0.0]}}, "HSE06": {"clean_slab_over_the_whole_zone": {"highest_filled": -8.26, "lowest_empty": -4.88}, "free_adsorbate": {"highest_filled": -8.0}, "clean_slab_on_the_mesh": {"highest_filled": -8.33, "lowest_empty": -4.82}, "with_the_adsorbate_on_the_mesh": {"highest_filled": -7.74, "lowest_empty": -4.22, "shares_of_those_on_the_adsorbate": [0.0, 0.0]}}}, "notes_on_the_results": {"doubts": ["In the product from another start the highest filled level lies on the slab, and in HSE06 is 3.3 eV above that of the clean one, when both are counted from the vacuum on the slab's far side. That is close to the clean one's gap on the relaxations' mesh (3.5 eV), given that a transfer of charge also shifts the bands. So electrons have probably gone into the slab's conduction band. That energy may then depend more than usual on the coverage and the functional, and a self-trapped state, which could be lower, wasn't searched for."]}, "runs_below": "They are those on the slab with its adsorbate, and any that ran out of memory. The references' had like inputs, and are left out with their warnings. The first steps were stopped after six on purpose, which the DFT code can call a failure.", "run_times": ["search for poses with the learned potential PET-MAD-S 1.6.0 and D3 (134 atoms): 1,461 s on 16 vCPUs (AMD EPYC).", "r²SCAN+rVV10 first steps from several poses in the DFT code, 4 runs (134 atoms): 702 to 1,380 s each on 8 vCPUs (AMD EPYC, Intel Xeon).", "r²SCAN+rVV10 relaxation, 4 runs (134 atoms): 187 to 596 s each on 8 vCPUs (AMD EPYC).", "relaxations with a learned potential, and not DFT (134 atoms): 38 s on one shared H100.", "r²SCAN+rVV10 single point, 4 runs (134 atoms): 675 to 3,995 s each on 16 vCPUs (AMD EPYC, Intel Xeon).", "r²SCAN+rVV10 relaxation (134 atoms): 396 s on 16 vCPUs (AMD EPYC).", "rev-vdW-DF2 and RPBE single points (134 atoms): 292 s on 8 vCPUs (Intel Xeon).", "HSE06 single point (134 atoms): 917 s on 16 vCPUs (AMD EPYC).", "run in the DFT code that needed more memory, 3 runs: 2,347 to 13,719 s each on 16 vCPUs (AMD EPYC, Intel Xeon).", "ωB97M-V single point (134 atoms): 1,915 s on 32 vCPUs (AMD EPYC).", "rev-vdW-DF2 and RPBE single points (134 atoms): 503 s on 16 vCPUs (Intel Xeon).", "run in the DFT code that needed more memory: 7,137 s on 32 vCPUs (AMD EPYC).", "HSE06 single point (134 atoms): 7,486 s on 60 vCPUs (AMD EPYC).", "ωB97M-V single point (134 atoms): 30,330 s on 60 vCPUs (AMD EPYC).", "r²SCAN+rVV10 single point (134 atoms): 1,066 s on 32 vCPUs (AMD EPYC)."]}